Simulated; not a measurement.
{"formula": "LaNi4Cu", "space_group": "Cmmm", "property": "magnetic ordering temperature, exchange couplings and magnons", "method": {"name": "r²SCAN linear response, with a classical Monte Carlo", "program": "The DFT code and UppASD 6.0.2"}, "notes": ["The spins are turned slightly, with all the electrons free to relax, and the energy is mapped on E = −Σ J e·e over pairs of unit vectors, so a positive J favours parallel spins.", "The model leaves out anisotropy, which can hold a collinear order against a small gain.", "The Curie–Weiss temperature is much rougher than an ordering temperature, and can have the wrong sign where couplings compete.", "A coupling's neighbours are the number of such pairs that an atom of its first site has, on average.", "An element's sites are numbered as they come in the structure."], "caution": "Some of these results are doubtful; see the notes after them.", "structure": {"cell": {"a": 4.925, "b": 8.687, "c": 3.98}, "sites": [["La", "2a", 0, 0, 0], ["Ni", "4f", 0.25, 0.25, 0.5], ["Ni", "4i", 0, 0.3229, 0], ["Cu", "2c", 0.5, 0, 0.5]], "relaxed_in": "r²SCAN", "starting_structure": "a guess, made by putting other elements into another crystal's structure, and relaxing or resizing it with learned potentials"}, "values": {"curie_temperature_K": null, "mean_field_temperature_K": 60, "curie_weiss_temperature_K": 60, "model_keeps_the_order": false, "magnon_bandwidth_meV": null, "mean_spins_with_what_they_induce_μB": {"Ni1": 0.19, "Ni2": 0.14}, "chief_couplings": [{"pair": "Ni1–Ni2", "distance_Å": 2.42, "neighbours": 4, "J_meV": 2.1}, {"pair": "Ni1–Ni2", "distance_Å": 4.24, "neighbours": 4, "J_meV": 0.72}, {"pair": "Ni1–Ni1", "distance_Å": 2.46, "neighbours": 2, "J_meV": 4.21}, {"pair": "Ni1–Ni1", "distance_Å": 3.98, "neighbours": 2, "J_meV": 0.83}, {"pair": "Ni1–Ni1", "distance_Å": 4.68, "neighbours": 4, "J_meV": -0.3}, {"pair": "Ni1–Ni1", "distance_Å": 4.93, "neighbours": 2, "J_meV": -0.35}, {"pair": "Ni1–Ni1", "distance_Å": 4.99, "neighbours": 2, "J_meV": -0.42}, {"pair": "Ni1–Ni1", "distance_Å": 4.99, "neighbours": 2, "J_meV": -0.02}, {"pair": "Ni2–Ni2", "distance_Å": 2.77, "neighbours": 2, "J_meV": 0.14}, {"pair": "Ni2–Ni2", "distance_Å": 3.08, "neighbours": 1, "J_meV": -0.15}, {"pair": "Ni2–Ni2", "distance_Å": 3.98, "neighbours": 2, "J_meV": -0.23}]}, "ground_state": {"method": "r²SCAN", "program": "dft", "energy_above_hull_meV_per_atom": 11, "magnetic_order": "ferromagnetic", "kind_of_order_is_decided_in_this_method": false}, "notes_on_the_results": {"notes": ["No d or f shell in it has a moment of over 0.25 μB, so the model takes the atoms with the largest moments for its spins. Such moments needn't act as rigid spins, so its temperatures may be far off.", "In this calculation it is a metal.", "All of one atom's couplings add up to: Ni1 +17.7, Ni2 +12.7 meV. The model fades them out between 12 and 24 Å, and each sum is of the faded ones, though the chief couplings are given whole.", "Cooled in UppASD, the model ends in a spiral with a period of about 43 Å, 0.01 meV per spin below this order. That gain is 0.2% of the cooled state's energy. In that state the Ni1–Ni1 pairs at 4.99 Å that are parallel in this order have a mean cosine of +0.81, and the Ni1–Ni1 pairs at 5.89 Å that are parallel in this order have a mean cosine of +0.81.", "In a classical Monte Carlo (UppASD) the cooled state orders at 31 K, against 60 K in mean field. Since that state isn't the collinear order that was calculated, only the mean-field figure, which is nearly the same for both, is given as a value. Moments this small change their size as they turn, which the model leaves out, so the temperatures may be wrong by a factor of two or more.", "The response is on a k-mesh of 1,300 points, with a smearing of 0.1 eV.", "A metal's distant couplings converge slowly. In our test on 142 metals of up to 16 atoms, by the force theorem, a k-mesh 1.5 times as fine, with the couplings faded out by 36 Å, changed the mean-field temperature by a median 1%. It changed those stiffnesses and magnon speeds that we would give as values by a median 3%, and one in ten by over 14%, and it reversed the order's stability against small turns in 9 of the metals.", "The remaining notes are on the crystal's structure and ground state.", "Another structure of this formula, one from the Materials Project in space group P-6m2, lies 9 meV per atom below the crystal.", "The magnetic order is undecided, since the lowest states are too close to rank with confidence. DFT often gives a metal weak moments that the real one lacks, so this one's may not be real."]}, "run_times": {"this_property": ["r²SCAN single point (6 atoms, 160 k-points, spin-polarised, light settings): 11 s on 4 vCPUs (Intel Xeon).", "r²SCAN single point with exchange couplings (6 atoms, 1,300 k-points, spin-polarised): 18 min on 8 vCPUs (Intel Xeon).", "UppASD, classical Heisenberg Monte Carlo temperature scan with the model's ground state (4 spins and 5,494 couplings per cell, supercells of some thousands of spins): 14 min on 4 vCPUs (AMD EPYC).", "Together these used 3.3 vCPU-hours."]}}